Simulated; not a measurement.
{"formula": "BaNi2Si2", "space_group": "Cmcm", "property": "Bader charges", "method": {"name": "r²SCAN, with Bader's analysis of the density", "program": "our DFT code", "known_error": "In our tests on over 100 crystals, our DFT code's and VASP's mean charges of an element differed by 0.01 e in the median, and by about 0.3 e at most, in perchlorates, where our DFT code's match a calculation with all the electrons."}, "notes": ["A Bader charge is not an oxidation state: in a salt it's usually smaller, and in an alloy it also counts how the atoms share the space.", "Our own script averages the atoms' charges, and gives any maximum of the density on a bond between two like atoms of a non-metal or metalloid to those atoms.", "Electrons between the atoms, as in an electride, count as an atom's unless the density has a maximum there."], "structure": {"cell": {"a": 6.45, "b": 5.326, "c": 11.484}, "sites": [["Ba", "4c", 0, 0.2029, 0.25], ["Ni", "8e", 0.204, 0, 0], ["Si", "8f", 0, 0.3113, 0.565]], "relaxed_in": "r²SCAN", "starting_structure": "a measured one from the Crystallography Open Database"}, "values": {"mean_charges_e": {"Ba": 1.28, "Ni": -0.6, "Si": -0.04}, "mean_basin_volumes_Å3": {"Ba": 27.4, "Ni": 15.6, "Si": 20.1}}, "ground_state": {"method": "r²SCAN", "program": "our DFT code", "energy_above_hull_meV_per_atom": 0, "magnetic_order": "none"}, "run_times": {"this_property": ["Our DFT code, r²SCAN single point with Bader charges (10 atoms, 512 k-points): 21 s on 4 vCPUs (AMD EPYC)."]}}